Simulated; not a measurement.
{"formula": "Sr3Bi2Te2S4", "space_group": "R-3m", "property": "infrared spectrum", "method": {"name": "r²SCAN+rVV10, from the harmonic vibrations at Γ and the Born charges, with the response to a field in r²SCAN", "program": "dft", "known_error": "In our tests of r²SCAN on 200 measured infrared and Raman lines of 41 crystals, half of the frequencies were within 1.6% and nine in ten within 7%, soft ones worst, but no intensity was compared with a measurement."}, "notes": ["By symmetry, the optical modes are 5A1g + 5Eg, seen in Raman spectra alone; and 5A2u + 5Eu, seen in infrared spectra alone.", "Only a few kinds of bond are examined in naming a mode's motion, so it may also stretch others.", "The lines are at their harmonic, transverse frequencies. Stability away from Γ wasn't calculated. Intensities are areas, averaged over directions and for a mole of the formula as it's written. A relative one has the largest as 100, and is null where symmetry forbids the line. Brackets give the direction of the field that is absorbed. Only the main shares of the kinetic energy are given.", "The remaining notes are on the crystal's structure and ground state.", "The ground state's two gaps alone don't show whether spin–orbit coupling has inverted the bands.", "Without spin–orbit coupling, the gap in r²SCAN+rVV10 of a compound of Pb, Bi or Po can be far wider than the real one, as it is in PbTe and Bi₂Te₃.", "With spin–orbit coupling a gap in r²SCAN+rVV10 is usually too narrow, unless the bands are inverted, so it needn't be nearer the real one than the gap without."], "caution": "Some of these results are doubtful; see the notes after them.", "values": {"infrared_active_lines": 10, "strongest_line_cm-1": 179, "its_intensity_km_per_mol": 1573, "total_intensity_km_per_mol": 5294, "highest_polar_longitudinal_frequency_cm-1": 287, "lines": [{"frequency_cm-1": 22, "symmetry": "Eg", "relative_intensity": null, "raman_active": true, "kinetic_energy": "Bi 66%, Te 28%"}, {"frequency_cm-1": 37, "symmetry": "A1g", "relative_intensity": null, "raman_active": true, "kinetic_energy": "Bi 54%, Te 33%"}, {"frequency_cm-1": 40, "symmetry": "Eu (⊥ c)", "relative_intensity": 13, "raman_active": false, "kinetic_energy": "Sr 47%, Bi 32%, S 16%"}, {"frequency_cm-1": 68, "symmetry": "A2u (∥ c)", "relative_intensity": 0, "raman_active": false, "kinetic_energy": "Sr 50%, Te 17%, S 17%"}, {"frequency_cm-1": 69, "symmetry": "Eg", "relative_intensity": null, "raman_active": true, "kinetic_energy": "Sr 70%, S 20%"}, {"frequency_cm-1": 92, "symmetry": "Eu (⊥ c)", "relative_intensity": 34, "raman_active": false, "kinetic_energy": "Sr 61%, Te 15%"}, {"frequency_cm-1": 107, "symmetry": "Eu (⊥ c)", "relative_intensity": 32, "raman_active": false, "kinetic_energy": "Te 51%, Sr 33%, Bi 16%", "motion": "stretches Bi–Te"}, {"frequency_cm-1": 108, "symmetry": "Eg", "relative_intensity": null, "raman_active": true, "kinetic_energy": "Te 68%, Bi 24%", "motion": "stretches Bi–Te"}, {"frequency_cm-1": 115, "symmetry": "A1g", "relative_intensity": null, "raman_active": true, "kinetic_energy": "Sr 67%, S 18%"}, {"frequency_cm-1": 151, "symmetry": "A2u (∥ c)", "relative_intensity": 0, "raman_active": false, "kinetic_energy": "Te 42%, Sr 31%, Bi 18%", "motion": "stretches Bi–Te"}, {"frequency_cm-1": 159, "symmetry": "A1g", "relative_intensity": null, "raman_active": true, "kinetic_energy": "Te 54%, Bi 41%", "motion": "stretches Bi–Te"}, {"frequency_cm-1": 165, "symmetry": "A2u (∥ c)", "relative_intensity": 5, "raman_active": false, "kinetic_energy": "Sr 51%, Bi 25%, Te 16%"}, {"frequency_cm-1": 179, "symmetry": "Eu (⊥ c)", "relative_intensity": 100, "raman_active": false, "kinetic_energy": "S 82%", "motion": "stretches Sr–S"}, {"frequency_cm-1": 180, "symmetry": "Eg", "relative_intensity": null, "raman_active": true, "kinetic_energy": "S 85%", "motion": "stretches Sr–S"}, {"frequency_cm-1": 191, "symmetry": "Eu (⊥ c)", "relative_intensity": 61, "raman_active": false, "kinetic_energy": "S 79%, Sr 21%", "motion": "stretches Sr–S"}, {"frequency_cm-1": 192, "symmetry": "Eg", "relative_intensity": null, "raman_active": true, "kinetic_energy": "S 91%", "motion": "stretches Sr–S"}, {"frequency_cm-1": 200, "symmetry": "A2u (∥ c)", "relative_intensity": 87, "raman_active": false, "kinetic_energy": "S 72%, Sr 27%", "motion": "stretches Sr–S"}, {"frequency_cm-1": 248, "symmetry": "A1g", "relative_intensity": null, "raman_active": true, "kinetic_energy": "S 97%", "motion": "stretches Sr–S"}, {"frequency_cm-1": 263, "symmetry": "A2u (∥ c)", "relative_intensity": 5, "raman_active": false, "kinetic_energy": "S 82%, Sr 16%", "motion": "stretches Sr–S"}, {"frequency_cm-1": 273, "symmetry": "A1g", "relative_intensity": null, "raman_active": true, "kinetic_energy": "S 78%, Sr 22%", "motion": "stretches Sr–S"}]}, "structure": {"cell": {"a": 4.261, "c": 61.865}, "sites": [["Sr", "3a", 0, 0, 0], ["Sr", "6c", 0, 0, 0.2773], ["Bi", "6c", 0, 0, 0.4458], ["Te", "6c", 0, 0, 0.1923], ["S", "6c", 0, 0, 0.0835], ["S", "6c", 0, 0, 0.3614]], "relaxed_in": "r²SCAN+rVV10", "starting_structure": "a calculated one, made by putting other elements into a structure from the Materials Project or the Crystallography Open Database and relaxing it with the learned potential PET-OMat"}, "ground_state": {"method": "r²SCAN+rVV10", "program": "dft", "energy_above_hull_meV_per_atom": 12, "magnetic_order": "none"}, "notes_on_the_results": {"notes": ["The second strongest line, at 200 cm⁻¹, is 87% as strong as the strongest, so a small error could make them change places.", "The Born charges, as means over directions and each element's atoms, are 2.64 for Sr, 4.11 for Bi, −1.73 for Te and −3.17 for S. A line's dipole needn't follow from the mean Born charges, since their principal values run from 2.33 to 3.36 for Sr, from 1.65 to 5.34 for Bi, from −2.39 to −0.42 for Te and from −4.03 to −2.43 for S.", "Spin–orbit coupling more than halves the gap in r²SCAN+rVV10, so these values, which leave it out, may be far off."]}, "run_times": {"this_property": ["r²SCAN+rVV10 finite-difference Γ-point phonons with their ground state (11 atoms, 100 k-points): 54 s on 16 vCPUs (AMD EPYC).", "r²SCAN DFPT permittivity and Born charges with their ground state (11 atoms, 100 k-points, further k-points of its own for the field's response): 41 s on 16 vCPUs (AMD EPYC).", "Together these used 25 vCPU-minutes."]}}